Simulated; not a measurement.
{"formula": "KPmSe2", "space_group": "R-3m", "property": "relaxed structure and formation energy", "method": {"name": "r²SCAN+rVV10", "program": "our DFT code"}, "notes": ["A learned potential took the relaxation's first steps, and DFT finished it. No distortion of lower symmetry was looked for, except any that an order of spins or orbitals brings, so the crystal may be unstable against one.", "The hull is built from a list of measured and predicted phases of these elements, in the same method. Most of those were relaxed by a learned potential and then loosely by DFT, which in a few left the potential's cell as it was.", "The density takes Pm's mass number as 145.", "The formation energy is relative to bcc K, double hcp Pm and trigonal Se.", "Our list of phases has no other structure of this formula, so none was compared.", "Pm is calculated as trivalent, with its 4f electrons held in the core, so their moment and levels are left out. Its PAW file is pslibrary's, regenerated with an added f projector that was set by agreement with VASP.", "Holding 4f in the core leaves false steps in formation energy from one lanthanide to the next. The energy above the hull mostly cancels these steps. A frozen 4f shell overstates the lanthanides' contraction. In our r²SCAN tests against measured cells, insulators' volumes were typically 2% too large with Pr or Nd and 1 to 2% too small with Dy to Tm, against 0.5% too large with Y, La or Lu.", "Promethium has no stable isotope, so this crystal is radioactive.", "The gap in r²SCAN+rVV10 is usually too narrow, but the 4f levels that are left out, above all Pr's and Tb's, can really lie inside a wide gap, and make the real one narrower still."], "structure": {"cell": {"a": 4.281, "c": 22.702}, "sites": [["K", "3a", 0, 0, 0], ["Pm", "3b", 0, 0, 0.5], ["Se", "6c", 0, 0, 0.2377]], "relaxed_in": "r²SCAN+rVV10", "before_relaxation": {"source": "a calculated one from the Alexandria database", "space_group": "R-3m", "cell": {"a": 4.32, "c": 23.103}, "sites": [["K", "3a", 0, 0, 0], ["Pm", "3b", 0, 0, 0.5], ["Se", "6c", 0, 0, 0.2366]]}}, "values": {"formation_energy_eV_per_atom": -2.043, "energy_above_hull_meV_per_atom": 0, "band_gap_eV": 2.16, "gap_is_direct": false, "least_direct_gap_eV": 2.78, "density_g_per_cm3": 4.73, "volume_Å3_per_atom": 30.02, "magnetic_order_without_4f_moments": "none", "dimensions_of_bonding": 3, "is_polar": false, "nearest_neighbours_Å": {"Pm–Se": 2.95, "K–Se": 3.29}, "neighbours": {"K": "6 Se at 3.29 Å [KSe₆ octahedron, angles 81 to 99°]", "Pm": "6 Se at 2.95 Å [PmSe₆ octahedron]", "Se": "3 Pm at 2.95 Å and 3 K at 3.29 Å"}, "lowest_mixture_of_other_formulas": [{"formula": "Pm2Se3", "space_group": "Pnma", "share_of_atoms": 0.625, "formation_energy_eV_per_atom": -2.23, "structure_is_from": "the Materials Project"}, {"formula": "K2Se", "space_group": "Fm-3m", "share_of_atoms": 0.375, "formation_energy_eV_per_atom": -1.292, "structure_is_from": "the Materials Project"}], "energy_above_that_mixture_meV_per_atom": -165}, "notes_on_the_results": {"notes": ["Through its 6 Se, Pm shares edges with 6 Pm. That count leaves out K.", "The relaxed crystal is itself among the listed phases, one built by analogy with a form of KSmSe₂.", "No moments survive from a start with parallel spins.", "The band gap is indirect, from Γ to the zone-boundary point k = (0, 0.5, 1). The least direct gap lies at the zone-boundary point k = (0, 0.5, 1). Here k is in the reciprocal axes of the conventional cell."], "on_the_method": {"known_error": "On compounds with a large volume per atom in our tests, it missed measured formation enthalpies by 0.06 eV per atom and volumes by 1.7% on average. Its competing phases and elements may have used any of our builds. Put on one zero, their energies agreed within 0.13 meV per atom in nine of ten, but about one magnetic run in fifty ended in another state."}}, "run_times": {"relaxation_and_ground_state": ["The learned potential PET-OMat, first guess at the structure, which DFT may not use (4 atoms): 9 s on 4 vCPUs (Intel Xeon).", "Our DFT code, r²SCAN+rVV10 single point, 2 runs (4 atoms): 9 s (81 k-points, spin-polarised) and 15 s (392 k-points) on 4 vCPUs (Intel Xeon).", "Our DFT code, r²SCAN+rVV10 relaxation (4 atoms, 81 k-points, 5 steps): 16 s on 4 vCPUs (Intel Xeon).", "Our DFT code, r²SCAN+rVV10 single point with band energies, 2 runs (4 atoms, 81 k-points): 9 s (bands at 8 k-points) and 14 s (bands at 68 k-points) on 4 vCPUs (Intel Xeon).", "Together these used 4.8 vCPU-minutes."]}}